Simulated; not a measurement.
{"formula": "Sc3Ni2Si2", "space_group": "Pbcm", "property": "Bader charges", "method": {"name": "r²SCAN, with Bader's analysis of the density", "program": "our DFT code", "known_error": "In our tests on over 100 crystals, our DFT code's and VASP's mean charges of an element differed by 0.01 e in the median, and by about 0.3 e at most, in perchlorates, where our DFT code's match a calculation with all the electrons."}, "notes": ["Sites are numbered by element in the order of the structure's list, and are given only where an element's atoms differ by 0.05 e or more.", "A Bader charge is not an oxidation state: in a salt it's usually smaller, and in an alloy it also counts how the atoms share the space.", "Our own script averages the atoms' charges, and gives any maximum of the density on a bond between two like atoms of a non-metal or metalloid to those atoms.", "Electrons between the atoms, as in an electride, count as an atom's unless the density has a maximum there."], "structure": {"cell": {"a": 5.231, "b": 7.27, "c": 11.872}, "sites": [["Sc", "4d", 0.1333, 0.2452, 0.25], ["Sc", "8e", 0.3658, 0.602, 0.103], ["Ni", "8e", 0.1226, 0.5382, 0.5897], ["Si", "4c", 0.1536, 0.25, 0], ["Si", "4d", 0.3526, 0.8927, 0.25]], "relaxed_in": "r²SCAN", "starting_structure": "a calculated one from the Alexandria database"}, "values": {"mean_charges_e": {"Sc": 1.51, "Ni": -1.12, "Si": -1.15}, "charges_of_unlike_sites_e": {"Si1": -0.8, "Si2": -1.49}, "mean_basin_volumes_Å3": {"Sc": 11.5, "Ni": 17.4, "Si": 21.8}}, "ground_state": {"method": "r²SCAN", "program": "our DFT code", "energy_above_hull_meV_per_atom": 15, "magnetic_order": "none"}, "run_times": {"this_property": ["Our DFT code, r²SCAN single point with Bader charges (28 atoms, 210 k-points, spin-polarised): 4.0 min on 16 vCPUs (Intel Xeon)."]}}